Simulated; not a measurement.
{"formula": "BaAuZn", "space_group": "P-6m2", "property": "Mössbauer parameters", "of": {"nucleus": "197Au"}, "method": {"name": "r²SCAN", "program": "dft", "known_error": "Those of linear gold(I) were 11 to 38% too small, and those of square-planar gold(III) up to 1.9 mm/s off, most of all where the measured one is near zero."}, "notes": ["Spin–orbit coupling is left out, which can move the gradients at and beside Au. In our tests it moved some heavy elements' by next to nothing, and Bi's in Bi₂Se₃ by over half.", "The line was fitted to shifts from −1.47 to +2.45 mm/s, so one outside that range may be further off."], "structure": {"cell": {"a": 4.619, "c": 4.535}, "sites": [["Ba", "1a", 0, 0, 0], ["Au", "1d", "1/3", "2/3", 0.5], ["Zn", "1f", "2/3", "1/3", 0.5]], "relaxed_in": "r²SCAN", "starting_structure": "a calculated one from the Alexandria database"}, "values": {"sites": {"Au": {"isomer_shift_mm_per_s": null, "quadrupole_splitting_mm_per_s": 2.9, "Vzz_1e21_V_per_m2": 27.3, "asymmetry": 0, "Vzz_axis": "along c"}}}, "ground_state": {"method": "r²SCAN", "program": "dft", "energy_above_hull_meV_per_atom": 1, "magnetic_order": "none"}, "notes_on_the_results": {"notes": ["The parameters are for atoms at rest. Velocities are for the γ ray of 77.3 keV. The splitting has the sign of eQVzz, for the ground level's tabulated quadrupole moment Q of +547 mb (Stone, IAEA, INDC(NDS)-0833, 2021).", "At Au the isomer shift comes out as +5.98 mm/s.", "By Löwdin's projections in the DFT code, Au's d orbitals hold 9.74 electrons, and dxy + dx²−y² − (dxz + dyz)/2 − dz² is −0.01, with z along the axis of Vzz. These counts move charge from anions to cations, so they compare only between sites with like neighbours, and to about 0.03 electron. A positive imbalance makes Vzz more positive, but uneven p orbitals, which aren't counted, often outweigh it.", "The isomer shift is against a source in Pt, from the density at the nucleus by a straight line that is fitted to the measured shifts of 12 sites. It misses those by nearly a fifth of their range, so the shift isn't given as a value."]}, "run_times": {"this_property": ["r²SCAN single point with electric field gradients (3 atoms, 14,400 k-points): 99 s on 4 vCPUs (Intel Xeon).", "r²SCAN single point with electric field gradients on a coarser k-mesh as a check (3 atoms, 5,400 k-points): 30 s on 4 vCPUs (Intel Xeon).", "r²SCAN single point (3 atoms, 15×15×15 k-mesh): 39 s on 4 vCPUs (Intel Xeon).", "Together these used 11 vCPU-minutes."]}}